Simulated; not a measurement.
{"formula": "HgAu2Se2", "space_group": "C2/m", "property": "Mössbauer parameters", "of": {"nucleus": "197Au"}, "method": {"name": "r²SCAN+rVV10", "program": "dft", "known_error": "Those of linear gold(I) were 11 to 38% too small, and those of square-planar gold(III) up to 1.9 mm/s off, most of all where the measured one is near zero."}, "notes": ["Spin–orbit coupling is left out, which can move the gradients at and beside Hg and Au. In our tests it moved some heavy elements' by next to nothing, and Bi's in Bi₂Se₃ by over half.", "The line was fitted to shifts from −1.47 to +2.45 mm/s, so one outside that range may be further off.", "The remaining notes are on the crystal's structure and ground state.", "The gap in r²SCAN+rVV10 is typically 20 to 30% too narrow, by our tests."], "values": {"sites": {"Au": {"isomer_shift_mm_per_s": null, "quadrupole_splitting_mm_per_s": -5.17, "Vzz_1e21_V_per_m2": -48.6, "asymmetry": 0.11, "Vzz_axis": "towards a neighbouring Se"}}}, "structure": {"cell": {"a": 7.832, "b": 7.236, "c": 4.694, "beta": 103.47}, "sites": [["Hg", "2a", 0, 0, 0], ["Au", "4f", 0.25, 0.25, 0.5], ["Se", "4i", 0.2888, 0, 0.8532]], "relaxed_in": "r²SCAN+rVV10", "starting_structure": "a calculated one from the Open Quantum Materials Database"}, "ground_state": {"method": "r²SCAN+rVV10", "program": "dft", "energy_above_hull_meV_per_atom": 37, "magnetic_order": "none"}, "notes_on_the_results": {"notes": ["The parameters are for atoms at rest. Velocities are for the γ ray of 77.3 keV. The splitting has the sign of eQVzz, for the ground level's tabulated quadrupole moment Q of +547 mb (Stone, IAEA, INDC(NDS)-0833, 2021).", "At Au the isomer shift comes out as +2.62 mm/s.", "By Löwdin's projections in the DFT code, Au's d orbitals hold 9.72 electrons, and dxy + dx²−y² − (dxz + dyz)/2 − dz² is +0.21, with z along the axis of Vzz. These counts move charge from anions to cations, so they compare only between sites with like neighbours, and to about 0.03 electron. A positive imbalance makes Vzz more positive, but uneven p orbitals, which aren't counted, often outweigh it.", "The isomer shift is against a source in Pt, from the density at the nucleus by a straight line that is fitted to the measured shifts of 12 sites. It misses those by nearly a fifth of their range, so the shift isn't given as a value."]}, "run_times": {"this_property": ["r²SCAN+rVV10 single point with electric field gradients (5 atoms, 320 k-points): 17 s on 4 vCPUs (Intel Xeon).", "r²SCAN+rVV10 single point (5 atoms, 320 k-points): 32 s on 4 vCPUs (Intel Xeon).", "Together these used 3.3 vCPU-minutes."]}}